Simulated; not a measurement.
{"formula": "TaMoIr2", "space_group": "P4/mmm", "property": "plasma frequency and Fermi velocity", "method": {"name": "r²SCAN", "program": "The DFT code and BoltzTraP2 26.3.1", "known_error": "In our tests on 28 metals, its plasma frequencies missed the measured ones by 13% in the median and were mostly too high, most of all in the magnets Fe and FeSn, at 1.7 and 2.6 times the measured."}, "notes": ["BoltzTraP2 interpolated the bands from 308 irreducible k-points. The sums over the Fermi surface are at 300 K, without spin–orbit coupling. The plasma frequency is Drude's, unscreened. All electrons are taken to have one mean free path λ, which isn't calculated. Correlations that make electrons heavier are left out."], "values": {"plasma_frequency_eV": 7.41, "rms_fermi_velocity_1e5_m_per_s": 6.7, "resistivity_times_mean_free_path_1e-16_ohm_m2": 6.53, "lowest_plasma_frequency_eV": 7.31, "highest_plasma_frequency_eV": 7.45, "resistivity_times_mean_free_path_along_best_axis_1e-16_ohm_m2": 6.21, "resistivity_times_mean_free_path_along_worst_axis_1e-16_ohm_m2": 7.29}, "structure": {"cell": {"a": 3.962, "c": 3.89}, "sites": [["Ta", "1a", 0, 0, 0], ["Mo", "1c", 0.5, 0.5, 0], ["Ir", "2e", 0, 0.5, 0.5]], "relaxed_in": "r²SCAN", "starting_structure": "a calculated one from the Alexandria database"}, "ground_state": {"method": "r²SCAN", "program": "dft", "energy_above_hull_meV_per_atom": 44, "magnetic_order": "none"}, "notes_on_the_results": {"notes": ["The plasma frequency is 7.45 eV in the ab plane and 7.31 along c, with a root mean square of 7.41. On their own k-mesh, these sums have 0.71 states per eV and atom at the Fermi level.", "The resistivity times λ is 6.21 × 10⁻¹⁶ Ω m² in the ab plane and 7.29 along c, with a harmonic mean of 6.53."]}, "run_times": {"this_property": ["r²SCAN single point with band energies, 3 runs (4 atoms, 686 k-points): from 10 s (bands at 128 k-points) to 15 s (bands at 320 k-points) on 4 vCPUs (AMD EPYC), summing to 39 s.", "BoltzTraP2, band interpolation and Boltzmann transport, 2 runs (4 atoms, 7 bands): 14 s (128 irreducible k-points) and 16 s (308 irreducible k-points) on 4 vCPUs (Intel Xeon).", "Together these used 4.6 vCPU-minutes."]}}